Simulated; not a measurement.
{"property": "capture of carriers at a defect's level", "host": "zinc-blende GaP", "formula": "GaP", "space_group": "F-43m", "defect": "W on a site of Ga", "symbol": "W_Ga", "level": "(+1/0)", "series": ["Capture at the levels of W_Ga in zinc-blende GaP", "Capture at the (+1/0) level of W_Ga in zinc-blende GaP, alone and with a neighbouring defect", "Capture at the (+1/0) level of defects on a site of Ga in zinc-blende GaP", "Capture at the (+1/0) level of W on a cation's site, in several hosts"], "method": "Every value is calculated by DFT, and not measured, in our plane-wave PAW DFT code. Each is under its method's name: the screened hybrid HSE06; DD-r²SCAN, which is r²SCAN with a share of 1/ε∞ = 0.107 of unscreened exact exchange; the middle-range hybrid HISS; or plain r²SCAN, whose gap is too narrow. The cell has 216 sites, on r²SCAN's lattice, with one mean-value k-point and smooth cutoffs centred on 330 eV (HSE06 and HISS) and 360 eV (DD-r²SCAN and r²SCAN). Each charge's start came from a search of many sites, shapes and spins in r²SCAN and HSE06. HSE06 relaxed those starts. To find two states that a downhill path joins, one charge's structure is then given the other charge and relaxed. Each method relaxed both states at those spins, and followed each along the line through the minima, with closed shells kept unpolarised. Lower electronic states were searched for at both minima's structures, and not at the other points. The points take a looser SCF tolerance than the default, which moved a test's energy by under 0.2 meV. Where the carrier leaves its orbital on the defect, the difference of the two curves is extended as a straight line. Levels have Kumagai and Oba's correction (Phys. Rev. B 89, 195205), and count from that method's own band edges. The ions beyond the cell are added, as a second vibration that a point charge displaces, to the relaxation energies, Huang–Rhys factors, light, barriers and cross-sections. Cross-sections follow Alkauskas, Yan and Van de Walle (Phys. Rev. B 90, 075202), on each method's anharmonic curves. All take HSE06's electron–phonon coupling with the bands within 26 meV of the edge, uncorrected for the cell's charge, and a point charge's Sommerfeld factor at HSE06's harmonic mean mass. That analysis is by our own code. There is no spin–orbit coupling, dispersion term, vibrational entropy or narrowing of the gap by vibrations.", "lab_check": {"result": "This kind missed most of the marks that were set before it was compared with measurements. Only its levels passed. The figures are HSE06's, mostly for Si, Ge and GaN, and no gate oxide or silicon nitride was checked.", "levels": "Passed in HSE06 and DD-r²SCAN, and missed in the other two. 55 of 57 were found, and missed by 0.13 eV on average (10% of the gap), and by up to 0.67. DD-r²SCAN's missed by 0.13, HISS's by 0.18 and r²SCAN's by 0.28. Differences within a host missed by 0.14 eV, which is 90% of their mean size, though those over 0.2 eV had the right sign in 93% of pairs. The only three in oxides (Ga₂O₃ and ZnO) were all about 0.4 eV too shallow (34 to 71% of their depth). HSE06's gaps of GaN and AlN are 8% too narrow, and the other hybrids' 5 to 16% too wide. Oxides' gaps may be further off.", "relaxation_energies": "Missed. 20 were too large by 0.17 eV on average (53% of the measured mean), as an offset and not a factor, and the other hybrids' were larger still. In GaN about 0.07 eV of that comes from how the measured ones are defined. Changes within a host were good to 28%, and those over 0.1 eV had the right sign in 96% of pairs. Ten phonon energies were 37% too low, largely as they leave out the ions beyond the cell.", "light": "Missed. All 16 energies were too low, by 0.45 eV on average (17%; DD-r²SCAN's missed by 12% and HISS's by 11%) and by up to 1.3 in ZnO, though changes over 0.2 eV within a host all had the right sign. Ten widths in GaN were within 11% on average, but their order was unreliable.", "cross_sections": "Missed badly. 30 of 44 got a value. The 16 that release under three times their relaxation energy were off by a median factor of 10, and by up to 10⁵. The other 14 were off by a median factor of about 6,000, and by up to 10¹⁰ or more, nearly all too low, as were all 7 at attractive centres.", "barriers": "Missed. The cross-sections' own had a value for only 11, which missed by 0.02 eV on average, or as much as their size. Of the 16 classical barriers on the curves, 8 were under 0.1 eV, and the rest were 0.12 to 2.3 eV. So a high barrier or a small cross-section here doesn't show that the real capture is slow."}, "known_error": "A random sample, of 69 levels of 25 defects, was repeated in HSE06 in a cell about twice as large, at one k-point. In gaps over 2 eV the levels moved by 0.3% of the gap on average, the relaxation energies by 1.5% of their mean and the barriers by 5% of theirs. In narrower gaps those were 1.3%, 7% and 27%, the last mostly in a few cases. Cross-sections typically moved under twofold, but at worst by over 10⁵ (in Ge). By the later, fuller set of those repeats, about one in nine distances between the minima, and one in seven Huang–Rhys factors, moved by 10% or more. Searching 26 crossings in all coordinates changed their barriers by about 20% of their mean, and lowered 5 by over 0.1 eV. In a small cell, VASP's HSE06 repeated 172 sums of the two relaxation energies to 0.3% of their mean in the wider gaps, and to 0.5% in the narrower. In one more it ended in another electronic state, and was 55% higher. A barrier that rests on an extended curve is rough. Searching 47 defects again, with three times the random moves, found a state that was over 0.1 eV lower at 5 of their 154 stable charges (3%), all in oxides.", "definitions": "Q is the mass-weighted distance along the straight line from the higher charge's minimum (x = 0) to the lower's (x = 1). A charge's relaxation energy is its energy at the other's structure above its own minimum. Its phonon energy is from the cell's curvature along Q about that minimum, and its Huang–Rhys factor counts the phonons in its relaxation. A barrier on the curves is the least classical energy at which the two states meet, with the carrier at its band's edge. Tunnelling or a crossing off the line can make a real activation energy far lower, and a repulsive centre's field adds to it. Marcus's is (released − λ)²/4λ, for the mean relaxation energy λ, where the two are within twofold. A capture is inverted if it releases more than the final charge's relaxation energy. Light's energies are vertical ones, between the level and that band's edge. They're given where they lie in the gap and both charges keep the carrier on the defect, and don't show that it glows. A width is at half height, for a Gaussian. It takes one vibration along the line for all those in the cell, and so is narrower than they would give wherever soft and stiff ones both take part. A cross-section is for direct capture by many phonons alone, into one final structure, and is the coefficient over √(3kT/m), with the density-of-states mass. It leaves out capture through excited or hydrogen-like states, other vibrations, Auger capture and light, so a real one can be far larger. The carrier is taken to be in its band, though many oxides trap holes by themselves. A host's atom between the sites, with an empty site beside it, has sometimes just swung aside by about 1 Å, with its bonds whole. A small v is a vacancy.", "notes_with_values_in_HSE06_unless_they_name_another_method": ["Some of these results are doubtful; see the notes after them."], "band_gap_eV": {"HSE06": 2.26, "DD-r²SCAN": 2.35, "HISS": 2.54, "r²SCAN": 1.85}, "level_above_valence_band_eV": {"HSE06": 1.06, "DD-r²SCAN": 1.12, "HISS": 1.26, "r²SCAN": 0.82}, "distance_between_the_minima_u½Å": {"HSE06": 1.01, "DD-r²SCAN": 1.01, "HISS": 1.02, "r²SCAN": 0.97}, "longest_move_of_an_atom_Å": {"HSE06": 0.03, "DD-r²SCAN": 0.03, "HISS": 0.03, "r²SCAN": 0.03}, "part_of_each_relaxation_energy_from_ions_beyond_the_cell_eV": 0.02, "states": [{"charge": 1, "net_spin_μB": 2, "structure_in_HSE06": "One W lies on a 4-fold site of Ga, with 4 P at 2.36 Å.", "relaxation_energy_eV": {"HSE06": 0.09, "DD-r²SCAN": 0.09, "HISS": 0.09, "r²SCAN": 0.08}, "phonon_energy_meV": {"HSE06": 23, "DD-r²SCAN": 23, "HISS": 23, "r²SCAN": 23}, "Huang_Rhys_factor": {"HSE06": 3.3, "DD-r²SCAN": 3.3, "HISS": 3.5, "r²SCAN": 3.0}}, {"charge": 0, "net_spin_μB": 1, "structure_in_HSE06": "One W lies on a 4-fold site of Ga, with 4 P at 2.35 Å.", "relaxation_energy_eV": {"HSE06": 0.09, "DD-r²SCAN": 0.09, "HISS": 0.1, "r²SCAN": 0.08}, "phonon_energy_meV": {"HSE06": 23, "DD-r²SCAN": 23, "HISS": 24, "r²SCAN": 23}, "Huang_Rhys_factor": {"HSE06": 3.3, "DD-r²SCAN": 3.3, "HISS": 3.5, "r²SCAN": 3.0}}], "electron_capture": {"reaction": "W_Ga(+1) + e⁻ → W_Ga(0)", "centre": "attractive", "energy_released_eV": {"HSE06": 1.2, "DD-r²SCAN": 1.24, "HISS": 1.28, "r²SCAN": 1.03}, "barrier_rests_on_an_extended_curve_in": "HSE06, DD-r²SCAN, HISS and r²SCAN", "barrier_on_the_curves_eV": {"HSE06": "over 2.5", "DD-r²SCAN": "over 2.5", "HISS": "over 2.5", "r²SCAN": "over 2.5"}, "Marcus's_barrier_eV": {"HSE06": "over 2.5", "DD-r²SCAN": "over 2.5", "HISS": "over 2.5", "r²SCAN": "over 2.5"}, "emitted_light_eV": {"HSE06": 1.11, "DD-r²SCAN": 1.15, "HISS": 1.18, "r²SCAN": 0.94}, "its_width_at_0_K_eV": {"HSE06": 0.12, "DD-r²SCAN": 0.12, "HISS": 0.13, "r²SCAN": 0.12}, "absorbed_light_that_frees_the_carrier_eV": {"HSE06": 1.28, "DD-r²SCAN": 1.32, "HISS": 1.37, "r²SCAN": 1.11}, "doubts_on_the_cross_section": "In HSE06 the capture releases over three times its relaxation energy, where one vibration gives far too little, and other routes usually take over. An attractive centre often captures much faster through its hydrogen-like states.", "direct_multiphonon_cross_section_at_300_K_cm²": {"HSE06": "under 1e-24", "DD-r²SCAN": "under 1e-24", "HISS": "under 1e-24", "r²SCAN": "under 1e-24"}, "in_HSE06": {"coupling_eV_per_u½Å": 0.0058, "coupling_taken_at": "W_Ga(0)", "Sommerfeld_factor_at_300_K": 7.9}}, "hole_capture": {"reaction": "W_Ga(0) + h⁺ → W_Ga(+1)", "centre": "neutral", "energy_released_eV": {"HSE06": 1.06, "DD-r²SCAN": 1.12, "HISS": 1.26, "r²SCAN": 0.82}, "barrier_on_the_curves_eV": {"HSE06": "over 2.5", "DD-r²SCAN": "over 2.5", "HISS": "over 2.5", "r²SCAN": 1.83}, "Marcus's_barrier_eV": {"HSE06": "over 2.5", "DD-r²SCAN": "over 2.5", "HISS": "over 2.5", "r²SCAN": 1.67}, "emitted_light_eV": {"HSE06": 0.97, "DD-r²SCAN": 1.03, "HISS": 1.17, "r²SCAN": 0.74}, "its_width_at_0_K_eV": {"HSE06": 0.12, "DD-r²SCAN": 0.12, "HISS": 0.13, "r²SCAN": 0.12}, "absorbed_light_that_frees_the_carrier_eV": {"HSE06": 1.15, "DD-r²SCAN": 1.21, "HISS": 1.36, "r²SCAN": 0.9}, "doubts_on_the_cross_section": "In HSE06 the capture releases over three times its relaxation energy, where one vibration gives far too little, and other routes usually take over. The coupling along the line is very weak, as it is where symmetry forbids it, so other vibrations, or a band just past the edge, may carry the capture. The coupling is that of one of several orbitals of nearly the same energy, so the carrier's own may differ.", "direct_multiphonon_cross_section_at_300_K_cm²": {"HSE06": "under 1e-24", "DD-r²SCAN": "under 1e-24", "HISS": "under 1e-24", "r²SCAN": "under 1e-24"}, "in_HSE06": {"coupling_eV_per_u½Å": 0.0006, "coupling_taken_at": "W_Ga(+1)", "Sommerfeld_factor_at_300_K": 1.0}}, "agreement_between_methods": {"the_level_lies": {"in the gap's lower half": "HSE06, DD-r²SCAN, HISS and r²SCAN"}, "the_lower_barrier_on_the_curves_is": {"neither, within 0.05 eV or both too high": "HSE06, DD-r²SCAN and HISS", "the hole's": "r²SCAN"}, "the_electron's_capture_is": {"inverted": "HSE06, DD-r²SCAN, HISS and r²SCAN"}, "the_hole's_capture_is": {"inverted": "HSE06, DD-r²SCAN, HISS and r²SCAN"}, "range_of_λ_among_the_hybrids_as_percent_of_its_mean": 7}, "atoms_in_HSE06": {"orbital_that_takes_the_carrier": "By Löwdin's projections at x = 0.5 and one k-point, which can make like atoms differ, it has 68% on W1 (mostly d), and 2% on the half of the atoms that is furthest from the defect.", "bonds_and_near_distances_that_change_most_Å_from_+1_to_0": ["Ga2–P1 2.402 → 2.376", "Ga8–P4 2.403 → 2.376", "Ga1–P2 2.402 → 2.376", "Ga7–P4 2.403 → 2.376", "Ga6–P3 2.401 → 2.375", "Ga5–P3 2.401 → 2.375"], "columns": "atom | place at x = 0, in Å from the defect's middle | move to x = 1, in Å | moments at x = 0 and 1, in μB | Bader charges likewise", "nearest_atoms": ["W1 | 0.00 0.00 0.00 | 0.00 0.01 0.00 | 1.41 0.70 | 1.16 1.03", "P1 | -1.37 -1.36 1.36 | 0.01 0.01 -0.01 | 0.04 0.02 | -0.95 -0.95", "P2 | 1.36 1.37 1.36 | -0.01 -0.01 -0.01 | 0.04 0.02 | -0.95 -0.95", "P3 | 1.36 -1.36 -1.37 | -0.01 0.01 0.01 | 0.04 0.02 | -0.95 -0.95", "P4 | -1.36 1.36 -1.36 | 0.00 0.00 0.00 | 0.04 0.02 | -0.95 -0.95", "Ga1 | 2.74 -0.02 2.74 | -0.01 0.03 -0.01 | 0.02 0.01 | 0.96 0.95", "Ga2 | 0.02 -2.75 2.74 | -0.03 0.01 -0.01 | 0.02 0.01 | 0.96 0.95", "Ga3 | -0.03 2.75 2.74 | 0.03 -0.02 -0.01 | 0.02 0.01 | 0.96 0.94", "Ga4 | -2.75 0.03 2.74 | 0.02 -0.03 -0.01 | 0.02 0.01 | 0.96 0.94", "Ga5 | 2.74 0.03 -2.75 | -0.01 -0.03 0.01 | 0.02 0.01 | 0.96 0.94", "Ga6 | -0.03 -2.74 -2.75 | 0.03 0.01 0.01 | 0.02 0.01 | 0.96 0.94", "Ga7 | -2.75 -0.02 -2.75 | 0.01 0.03 0.01 | 0.02 0.01 | 0.96 0.95", "Ga8 | 0.02 2.75 -2.75 | -0.03 -0.01 0.01 | 0.02 0.01 | 0.96 0.95"]}, "curves_in_HSE06": {"columns": "x | Q in u½Å | the cell's energy in eV above its own minimum, of W_Ga(+1) | of W_Ga(0). Brackets mark a point that the curve leaves out, as one charge's electrons are changing their state there or before it, and a dash one that wasn't obtained.", "points": ["-6.74 | -6.82 | 2.586 | –", "-4.86 | -4.92 | 1.388 | –", "-3.13 | -3.17 | 0.590 | (1.024)", "-1.48 | -1.50 | 0.136 | 0.393", "0.00 | 0.00 | 0.000 | 0.065", "0.25 | 0.25 | 0.004 | 0.037", "0.50 | 0.51 | 0.016 | 0.016", "0.75 | 0.76 | 0.036 | 0.004", "1.00 | 1.01 | 0.065 | 0.000", "2.45 | 2.49 | 0.397 | 0.144", "3.96 | 4.01 | 1.054 | 0.609", "5.45 | 5.51 | 2.040 | 1.409", "6.98 | 7.07 | 3.425 | 2.610"]}, "repeats": {"HSE06_in_64_sites_at_one_k_point": {"level_above_valence_band_eV": 1.07, "distance_u½Å": 1.01, "relaxation_energies_eV": [0.09, 0.09], "barriers_eV": {"electron": "over 2.5", "hole": "over 2.5"}, "sum_of_that_cell's_own_two_relaxation_energies_at_those_structures_eV": {"HSE06 in our DFT code": 0.115, "HSE06 in VASP 6.6.1, at 600 eV": 0.115, "the RPA on HSE06's orbitals, in our DFT code, for which one k-point is rough, above all in a narrow gap": 0.098}}, "HSE06_in_512_sites_at_one_k_point": {"level_above_valence_band_eV": 1.06, "distance_u½Å": 1.1, "relaxation_energies_eV": [0.09, 0.09], "barriers_eV": {"electron": "over 2.5", "hole": "over 2.5"}, "cross_sections_at_300_K_cm²": {"electron": "under 1e-24", "hole": "under 1e-24"}}, "hole's_barrier_in_HSE06_by_a_search_in_all_coordinates_eV": "over 2.5, by extrapolation"}, "host_crystal": {"primitive_cell_Å": ["2.7260 -2.7260 0.0000", "-2.7260 0.0000 -2.7260", "2.7260 2.7260 0.0000"], "supercell_matrix": [[-3, -6, -3], [-3, 0, 3], [-3, 0, -3]], "nearest_image_Å": 16.4, "means_over_directions_in_r²SCAN": {"optical_permittivity": 9.38, "static_permittivity": 11.4, "mean_longitudinal_optical_phonon_meV": 49}, "masses_of_one_band_and_valley_in_HSE06": {"electron": {"density_of_states": 0.38, "harmonic_mean": 0.3}, "hole": {"density_of_states": 0.66, "harmonic_mean": 0.23}}}, "notes_on_the_results": {"notes_with_values_in_HSE06_unless_they_name_another_method": ["In this host bonds that should be equal can come out slightly unequal. "]}, "run_times": ["HSE06 relaxation and search for lower electronic states in our DFT code, 3 runs (216 atoms): 36 to 87 s each on one H200.", "HSE06 in our DFT code: both charges' relaxations, the points of both curves, and the searches for lower electronic states, 3 runs (64 to 512 atoms): 139 to 1,908 s each on one H200.", "HSE06 relaxation of the perfect supercell, and band edges in the primitive cell, in our DFT code, 3 runs (64 to 512 atoms): 9 to 36 s each on one H200.", "HSE06 electron–phonon couplings with the band edges in our DFT code, 2 runs (216 to 512 atoms): 380 to 2,552 s each on one H200.", "DD-r²SCAN in our DFT code: both charges' relaxations, the points of both curves, and the searches for lower electronic states (216 atoms): 530 s on one H200.", "DD-r²SCAN relaxation of the perfect supercell, and band edges in the primitive cell, in our DFT code (216 atoms): 23 s on one H200.", "HISS in our DFT code: both charges' relaxations, the points of both curves, and the searches for lower electronic states (216 atoms): 584 s on one H200.", "HISS relaxation of the perfect supercell, and band edges in the primitive cell, in our DFT code (216 atoms): 50 s on one H200.", "r²SCAN in our DFT code: both charges' relaxations, the points of both curves, and the searches for lower electronic states (216 atoms): 2,503 s on 32 vCPUs (AMD EPYC).", "r²SCAN relaxation of the perfect supercell, and band edges in the primitive cell, in our DFT code (216 atoms): 112 s on 32 vCPUs (Intel Xeon).", "HSE06 search for the two states' crossing in all coordinates, in our DFT code, 2 runs (216 atoms): 1,017 to 4,413 s each on one H200.", "two points in the RPA on HSE06's orbitals in our DFT code, in the small cell, 2 runs (64 atoms): 227 to 246 s each on one H200."]}